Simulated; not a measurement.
{"formula": "Li2Ba2PuO6", "space_group": "R-3m", "property": "magnetic ground state among collinear orders", "method": {"name": "r²SCAN+U (U = 1 eV on Pu)", "program": "dft", "known_error": "Our tests don't give its error for the magnetic order of a compound of Np or Pu, and it can choose the wrong order, or give one to a crystal that really has none."}, "notes": ["The moments are spins alone, and a site's is that within a sphere whose radius is about 0.4 of its atom's shortest bond.", "The values with spin–orbit coupling rest on a further run, with no atom moved and the spins started along c. All the others leave it out. A small change in an actinide's spin doesn't show that the coupling matters little.", "The moments on plutonium are the spins alone, without the orbital moment, which opposes the spin and is usually as large or larger. The real moments on plutonium, and their order, may be quite different, or they may vanish.", "With spin–orbit coupling a gap in r²SCAN+U is usually too narrow, so it needn't be nearer the real one than the gap without."], "caution": "Some of these results are doubtful; see the notes after them.", "values": {"magnetic_order": "antiferromagnetic", "kind_of_order_is_decided_in_this_method": true, "net_moment_μB_per_formula_unit": 0.0, "site_moments_μB": {"Pu": [2.1, -2.1], "O": [0.07, -0.07]}, "with_spin_orbit": {"sizes_of_spin_moments_μB": {"Pu": 1.96}}, "without_it_on_the_same_k_points": {"sizes_of_spin_moments_μB": {"Pu": 2.1}}, "list_of_orders": [{"order": "the ground state's order (spins opposed in none of the Pu–Pu pairs at 5.91 Å and all at 6.34 Å)", "energy_meV_per_magnetic_atom": -1.0}, {"order": "parallel spins", "energy_meV_per_magnetic_atom": 0}, {"order": "spins opposed in 2/3 of the Pu–Pu pairs at 5.91 Å and 2/3 at 6.34 Å", "energy_meV_per_magnetic_atom": 0.3}, {"order": "spins opposed in 2/3 of the Pu–Pu pairs at 5.91 Å and 1/3 at 6.34 Å", "energy_meV_per_magnetic_atom": 0.8}]}, "structure": {"cell": {"a": 5.906, "c": 16.025}, "sites": [["Li", "6c", 0, 0, 0.4243], ["Ba", "6c", 0, 0, 0.2262], ["Pu", "3a", 0, 0, 0], ["O", "18h", 0.1579, 0.8421, 0.0799]], "relaxed_in": "r²SCAN+U (U = 1 eV on Pu)", "starting_structure": "a calculated one from the Alexandria database"}, "ground_state": {"method": "r²SCAN+U", "program": "dft", "energy_above_hull_meV_per_atom": 30}, "notes_on_the_results": {"notes": ["By their coarse meshes of k-points, the list's energies can be several meV off.", "Spins are parallel out to 5.91 Å, and opposed in all of the Pu–Pu pairs at 6.34 Å and in all at 8.66 Å. The spins form alternating (001) layers, 5.3 Å apart.", "This is the lowest state found from five collinear starts. The list's distances and energies, per Pu, are from rougher runs with fewer k-points, on the structure relaxed from parallel spins. With the full k-points, and relaxed only where that promised a gain, this state lies 1.1 meV per Pu below parallel spins. Relaxing this order promised next to no gain, so its structure is the one to which the parallel start relaxed. The list leaves out the state without moments, which lies at +417.", "The electrons with a U may settle in several states, and this is the lowest that a search found in this cell."]}}